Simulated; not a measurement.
{"formula": "RbHoMgCl6", "space_group": "P-31c", "property": "effective masses", "method": {"name": "r²SCAN+rVV10 without spin–orbit coupling or phonons, as the bare bands' conductivity masses, averaged over each edge's carriers at 300 K", "program": "Our DFT code and BoltzTraP2 26.3.1"}, "notes": ["A carrier's mass is the harmonic mean over directions.", "The distance to the next band is the least at one k-point, among the states within 0.1 eV of the edge.", "Real 4f levels, which are left out, can lie within the gap, and then take the place of a band edge.", "The remaining notes are on the crystal's structure and ground state.", "Ho is calculated as trivalent, with its 4f electrons held in the core, so their moment and levels are left out. Its PAW file is pslibrary's, regenerated with an added f projector that was set by agreement with VASP.", "The gap in r²SCAN+rVV10 is usually too narrow, but the 4f levels that are left out, above all Pr's and Tb's, can really lie inside a wide gap, and make the real one narrower still."], "caution": "Some of these results are doubtful; see the notes after them.", "structure": {"cell": {"a": 6.672, "c": 14.127}, "sites": [["Rb", "2b", 0, 0, 0], ["Ho", "2c", "1/3", "2/3", 0.25], ["Mg", "2d", "2/3", "1/3", 0.25], ["Cl", "12i", 0.0127, 0.3795, 0.6462]], "relaxed_in": "r²SCAN+rVV10", "starting_structure": "a calculated one from the Alexandria database"}, "values": {"electron_mass_mₑ": 3.3, "electron_masses_by_direction_mₑ": {"in the ab plane": 2.3, "along c": 22}, "electron_density_of_states_mass_mₑ": 5.9, "effective_density_of_conduction_states_at_300_K_per_cm3": 3.6e+20, "conduction_bottom_at": "Γ", "distance_to_the_next_conduction_band_eV": 0.0, "hole_mass_mₑ": 7.0, "hole_masses_by_direction_mₑ": {"in the ab plane": 5.4, "along c": 17}, "hole_density_of_states_mass_mₑ": 14, "effective_density_of_valence_states_at_300_K_per_cm3": 1.3e+21, "valence_top_at": "M", "distance_to_the_next_valence_band_eV": 0.0}, "ground_state": {"method": "r²SCAN+rVV10", "program": "our DFT code", "energy_above_hull_meV_per_atom": 26, "magnetic_order_without_4f_moments": "none"}, "notes_on_the_results": {"on_the_method": {"known_error": "We have no test on bands as narrow as its electrons' and holes', whose masses depend strongly on the functional, and whose real carriers often hop as small polarons."}}, "run_times": {"this_property": ["Our DFT code, r²SCAN+rVV10 single point with band energies, 5 runs (18 atoms, 32 k-points): from 14 s (bands at 17 k-points) to 49 s (bands at 320 k-points) on 16 vCPUs (Intel Xeon), summing to 2.3 min.", "BoltzTraP2, band interpolation and Boltzmann transport (18 atoms, 23 bands, 141 irreducible k-points): 5 s on 4 vCPUs (AMD EPYC).", "Together these used 37 vCPU-minutes."]}}